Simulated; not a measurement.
{"formula": "TiNi6Pd", "space_group": "P4/mmm", "property": "electric field gradients and quadrupole couplings", "method": {"name": "r²SCAN", "program": "our DFT code", "known_error": "In our tests on 74 crystals, none a known magnet or with a U, 83 quadrupole couplings lay typically 10% from the measured ones, but small ones can be far off, and in four salts with nearly degenerate d orbitals Fe's Mössbauer splittings were mostly 1.6 to 3 times too large."}, "notes": ["The gradients are for atoms at rest. Vzz is the tensor's principal value of largest size. A coupling is the size of eQVzz/h, for the isotope's tabulated quadrupole moment Q (Stone, IAEA, INDC(NDS)-0833, 2021). A site's number counts its element's sites in the structure's order.", "The gradient at Pd is what is left of large parts that cancel. In our repeats of gradients over 0.3 × 10²¹ V/m² that passed our other checks, our DFT code's and VASP's sizes differed by over a quarter at 3 of 36 sites of Pd and 12 of 55 of Pt.", "The gradients are those of the magnetic state, whose order, uneven filling of the orbitals or slight distortion can give a site a gradient or an asymmetry that the structure's symmetry forbids. Where it makes a site's atoms differ, the largest is given. An NQR line leaves out the hyperfine field of that order, which would split it."], "caution": "Some of these results are doubtful; see the notes after them.", "structure": {"cell": {"a": 5.084, "c": 3.578}, "sites": [["Ti", "1a", 0, 0, 0], ["Ni", "2f", 0, 0.5, 0], ["Ni", "4k", 0.2468, 0.2468, 0.5], ["Pd", "1c", 0.5, 0.5, 0]], "relaxed_in": "r²SCAN", "starting_structure": "a calculated one from the Alexandria database"}, "values": {"sites": {"Ti": {"Vzz_1e21_V_per_m2": -1.64, "asymmetry": 0.0, "Vzz_axis": "along c", "isotope": "49Ti", "quadrupole_coupling_size_MHz": 9.78, "highest_NQR_line_MHz": 2.1}, "Ni1": {"Vzz_1e21_V_per_m2": 3.58, "asymmetry": 0.81, "isotope": "61Ni", "quadrupole_coupling_size_MHz": 14.0, "highest_NQR_line_MHz": 7.75}, "Ni2": {"Vzz_1e21_V_per_m2": 1.28, "asymmetry": 0.67, "isotope": "61Ni", "quadrupole_coupling_size_MHz": 5.03, "highest_NQR_line_MHz": 2.69}, "Pd": {"Vzz_1e21_V_per_m2": 0.05, "asymmetry": 0.0, "isotope": "105Pd", "quadrupole_coupling_size_MHz": 0.744, "highest_NQR_line_MHz": 0.223}}}, "ground_state": {"method": "r²SCAN", "program": "our DFT code", "energy_above_hull_meV_per_atom": 100, "magnetic_order": "ferrimagnetic"}, "notes_on_the_results": {"notes": ["The gradient at Ni1 and Ni2 is less sure than the known error says. In our repeats of gradients over 0.3 × 10²¹ V/m² that passed our other checks, our DFT code's and VASP's sizes differed by over a quarter at 17 of 48 sites of Ni and 12 of 44 of Ir, against 4% of all others.", "At Ni1, Ni2 and Pd, a coarser mesh of k-points may change the gradient by up to a quarter, or by 0.04 × 10²¹ V/m² where it is small.", "Where the asymmetry is near 1, Vzz's sign and axis say little.", "The remaining notes are on the crystal's structure and ground state.", "DFT often gives a metal weak moments that the real one lacks, so this one's may not be real."]}, "run_times": {"this_property": ["Our DFT code, r²SCAN single point with electric field gradients, 2 runs (8 atoms, spin-polarised): 40 s (1,944 k-points) and 76 s (4,096 k-points) on 16 vCPUs (AMD EPYC)."]}}